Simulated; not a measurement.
{"formula": "BiMnO(AsO4)", "space_group": "P-1", "property": "phonon spectrum", "method": {"name": "harmonic phonons by finite displacements in r²SCAN+U", "program": "The DFT code for the forces and phonopy 4.13 for the interpolation, with our own scripts for the force constants and sums", "known_error": "In our tests of r²SCAN on magnetic insulators, mostly with a U, the highest optical frequency at Γ, without any longitudinal shift, was typically 1% from the measured one and at worst 35% (17 crystals), and the entropy, which lacks the spins' part, up to 22% too low (4)."}, "notes": ["The force constants are from frozen waves at 8 distinct wavevectors, on a superlattice that is at least 10 Å across.", "The LO–TO splitting is from Born charges and ε∞ found by perturbation theory with PBEsol+U, on the crystal as relaxed in PBEsol+U, with a U of 3.9 eV on Mn, so the longitudinal modes and the highest frequency are less sure than the rest.", "The optical frequencies at Γ are without the shift of the longitudinal modes.", "The sums over the modes are given whether or not the crystal survives to each temperature, and leave out anharmonicity, thermal expansion and the spins' part.", "An instability between the calculated wavevectors could be missed, as could a weak one to a uniform strain.", "The Debye temperature is that of a Debye spectrum with the same mean frequency, and can lie far from the usual one, which rests on the sound waves.", "The dispersion's lines are in the reciprocal axes of the conventional cell, and run from Γ up to the wave that doubles the primitive cell. A point with * is interpolated, which is least sure for the lowest branches, and can make a real mode imaginary. At ζ = 0 the longitudinal modes have their shift for that direction.", "Wavevectors q are in the reciprocal axes of the conventional cell.", "The vibrations are calculated without spin–orbit coupling, which can shift them with such heavy atoms.", "The remaining notes are on the crystal's structure and ground state.", "In our tests on oxides of divalent Mn or Ni, the gap in r²SCAN with a U was mostly too narrow, by up to 1.8 eV.", "With spin–orbit coupling a gap in r²SCAN+U is usually too narrow, so it needn't be nearer the real one than the gap without.", "r²SCAN+U can choose the wrong magnetic order, or give one to a crystal that really has none."], "caution": "The crystal's structure or ground state is in some doubt; see the notes after the results.", "structure": {"cell": {"a": 5.383, "b": 6.922, "c": 6.917, "alpha": 109.42, "beta": 96.45, "gamma": 109.05}, "sites": [["Bi", "2i", 0.0881, 0.027, 0.2565], ["Mn", "2i", 0.3269, 0.7159, 0.8669], ["As", "2i", 0.3489, 0.6193, 0.3224], ["O", "2i", 0.0967, 0.3752, 0.2828], ["O", "2i", 0.2218, 0.7245, 0.1637], ["O", "2i", 0.2637, 0.0469, 0.003], ["O", "2i", 0.3679, 0.407, 0.7397], ["O", "2i", 0.429, 0.7917, 0.5819]], "relaxed_in": "r²SCAN+U (U = 1.7 eV on Mn)", "starting_structure": "a calculated one from the Materials Project"}, "values": {"has_imaginary_modes": false, "highest_frequency_cm-1": 862, "optical_frequencies_at_gamma_cm-1": [61, 83, 96, 103, 112, 112, 130, 134, 145, 155, 173, 181, 181, 192, 211, 214, 217, 230, 233, 253, 258, 293, 303, 312, 332, 358, 367, 387, 397, 410, 412, 437, 441, 449, 466, 514, 572, 751, 763, 768, 787, 812, 814, 824, 828], "highest_longitudinal_frequency_at_gamma_cm-1": 862, "frequencies_at_zone_boundary_cm-1": {"q = (0, 1/2, 1/2)": [34, 61, 77, 81, 86, 91, 97, 108, 122, 125, 130, 154, 164, 180, 180, 182, 198, 203, 211, 222, 239, 249, 251, 262, 294, 302, 325, 332, 359, 360, 392, 396, 419, 427, 429, 441, 461, 466, 550, 568, 763, 773, 794, 802, 818, 824, 829, 839], "q = (0, 0, 1/2)": [41, 57, 62, 69, 78, 101, 105, 109, 126, 131, 135, 152, 163, 172, 175, 180, 181, 201, 215, 222, 236, 238, 246, 253, 301, 303, 326, 339, 349, 356, 406, 406, 416, 417, 432, 440, 460, 466, 568, 582, 750, 762, 771, 807, 811, 821, 826, 849], "q = (0, 1/2, 0)": [44, 47, 61, 84, 90, 99, 103, 104, 114, 127, 131, 140, 156, 159, 175, 191, 202, 203, 220, 227, 238, 247, 258, 261, 295, 307, 328, 334, 352, 354, 391, 396, 427, 430, 444, 444, 467, 476, 516, 572, 763, 766, 796, 797, 810, 826, 827, 859], "q = (1/2, 0, 1/2)": [44, 65, 65, 74, 88, 95, 116, 119, 120, 123, 132, 140, 155, 160, 186, 197, 198, 206, 214, 218, 220, 222, 249, 271, 289, 314, 326, 331, 354, 367, 397, 402, 411, 423, 444, 454, 474, 481, 538, 548, 751, 757, 770, 786, 816, 822, 843, 847], "q = (1/2, 0, 0)": [51, 59, 61, 68, 81, 95, 103, 106, 114, 133, 136, 145, 148, 161, 182, 189, 199, 199, 208, 225, 227, 234, 256, 271, 286, 313, 326, 339, 356, 361, 400, 405, 426, 428, 431, 446, 487, 494, 527, 546, 748, 760, 773, 781, 819, 820, 834, 860], "q = (1/2, 1/2, 0)": [54, 58, 71, 79, 85, 94, 102, 118, 120, 124, 130, 136, 140, 166, 182, 187, 206, 211, 213, 221, 233, 241, 256, 269, 288, 319, 332, 335, 336, 371, 398, 402, 415, 421, 446, 466, 479, 486, 529, 542, 766, 769, 789, 800, 804, 814, 831, 849], "q = (1/2, 1/2, 1/2)": [59, 66, 71, 76, 83, 102, 106, 113, 117, 121, 144, 149, 167, 171, 176, 180, 183, 206, 216, 231, 234, 237, 259, 266, 281, 320, 325, 343, 348, 361, 391, 409, 416, 422, 436, 461, 480, 486, 536, 546, 764, 771, 795, 799, 806, 808, 839, 842]}, "dispersion_cm-1": {"(ζ, 0, 0)": {"ζ = 0": [0, 0, 0, 61, 83, 100, 103, 112, 114, 130, 145, 149, 157, 173, 181, 181, 193, 211, 214, 220, 230, 249, 253, 259, 297, 303, 322, 332, 358, 368, 392, 397, 410, 437, 441, 448, 466, 497, 515, 572, 751, 763, 768, 789, 814, 824, 824, 860], "ζ = 1/4*": [28, 36, 59, 68, 84, 91, 102, 111, 115, 130, 140, 142, 153, 168, 178, 189, 194, 210, 211, 220, 230, 240, 256, 265, 290, 307, 324, 335, 355, 366, 396, 401, 417, 433, 438, 448, 471, 499, 518, 563, 749, 761, 771, 785, 817, 822, 830, 860], "ζ = 1/2": [51, 59, 61, 68, 81, 95, 103, 106, 114, 133, 136, 145, 148, 161, 182, 189, 199, 199, 208, 225, 227, 234, 256, 271, 286, 313, 326, 339, 356, 361, 400, 405, 426, 428, 431, 446, 487, 494, 527, 546, 748, 760, 773, 781, 819, 820, 834, 860]}, "(0, ζ, 0)": {"ζ = 0": [0, 0, 0, 61, 83, 96, 103, 112, 115, 130, 139, 145, 157, 173, 181, 186, 209, 211, 214, 229, 230, 243, 253, 258, 299, 303, 312, 332, 358, 367, 397, 410, 412, 437, 439, 441, 466, 472, 516, 572, 751, 768, 780, 807, 814, 824, 825, 855], "ζ = 1/4*": [21, 39, 53, 70, 87, 96, 103, 106, 110, 131, 136, 142, 157, 164, 183, 188, 203, 207, 214, 229, 238, 244, 252, 268, 291, 306, 318, 333, 354, 364, 394, 401, 420, 435, 441, 443, 466, 475, 516, 572, 757, 767, 784, 805, 812, 824, 827, 857], "ζ = 1/2": [44, 47, 61, 84, 90, 99, 103, 104, 114, 127, 131, 140, 156, 159, 175, 191, 202, 203, 220, 227, 238, 247, 258, 261, 295, 307, 328, 334, 352, 354, 391, 396, 427, 430, 444, 444, 467, 476, 516, 572, 763, 766, 796, 797, 810, 826, 827, 859]}, "(0, 0, ζ)": {"ζ = 0": [0, 0, 0, 61, 83, 103, 107, 112, 112, 130, 135, 145, 165, 173, 181, 183, 196, 211, 214, 221, 230, 235, 253, 269, 293, 303, 327, 332, 358, 367, 394, 405, 410, 418, 437, 441, 453, 466, 572, 581, 751, 764, 768, 804, 814, 820, 824, 846], "ζ = 1/4*": [26, 34, 54, 63, 78, 101, 105, 111, 117, 132, 142, 144, 165, 169, 175, 186, 187, 200, 214, 227, 235, 237, 251, 259, 295, 303, 328, 335, 354, 361, 399, 406, 410, 421, 436, 441, 452, 469, 570, 582, 750, 764, 770, 806, 813, 820, 825, 847], "ζ = 1/2": [41, 57, 62, 69, 78, 101, 105, 109, 126, 131, 135, 152, 163, 172, 175, 180, 181, 201, 215, 222, 236, 238, 246, 253, 301, 303, 326, 339, 349, 356, 406, 406, 416, 417, 432, 440, 460, 466, 568, 582, 750, 762, 771, 807, 811, 821, 826, 849]}}, "density_of_states": {"bin_width_cm-1": 50, "percent_of_modes": [2, 10, 13, 9, 11, 6, 7, 5, 9, 5, 2, 2, 0, 0, 0, 7, 8, 1]}, "mean_frequency_cm-1": 347, "mean_frequency_by_element_cm-1": {"Bi": 108, "Mn": 187, "As": 325, "O": 431}, "debye_temperature_of_the_mean_frequency_K": 665, "widest_gap_cm-1": 166, "branch_groups": [{"branches": 24, "range_cm-1": [0, 272], "kinetic_energy_percent": {"O": 38, "Bi": 24, "Mn": 23, "As": 15}}, {"branches": 6, "range_cm-1": [281, 374], "kinetic_energy_percent": {"O": 87}}, {"branches": 8, "range_cm-1": [387, 502], "kinetic_energy_percent": {"O": 87, "As": 11}}, {"branches": 2, "range_cm-1": [514, 582], "kinetic_energy_percent": {"O": 95}}, {"branches": 8, "range_cm-1": [748, 862], "kinetic_energy_percent": {"O": 85, "As": 14}}], "zero_point_energy_meV_per_atom": 64.5, "vibrational_free_energy_meV_per_atom": {"50 K": 64, "100 K": 62, "200 K": 50, "298 K": 31, "600 K": -65, "1000 K": -247}, "vibrational_entropy_J_per_K_mol_atoms": {"50 K": 2.2, "100 K": 6.7, "200 K": 15.5, "298 K": 22.5, "600 K": 37.4, "1000 K": 49.6}, "isochoric_heat_capacity_J_per_K_mol_atoms": {"50 K": 4.1, "100 K": 9.4, "200 K": 15.8, "298 K": 19.2, "600 K": 23.1, "1000 K": 24.2}, "isochoric_specific_heat_at_298_K_J_per_g_K": 0.368, "mean_on_site_force_constant_N_per_m": {"Bi": 223, "Mn": 133, "As": 758, "O": 226}, "rms_displacement_along_one_axis_at_298_K_Å": {"Bi": 0.089, "Mn": 0.095, "As": 0.081, "O": 0.104}, "rms_displacement_along_one_axis_at_0_K_Å": {"Bi": 0.032, "Mn": 0.045, "As": 0.036, "O": 0.06}, "rms_displacement_by_axis_at_298_K_Å": {"Bi": {"a": 0.087, "b": 0.095, "c": 0.076}, "Mn": {"a": 0.085, "b": 0.099, "c": 0.1}, "As": {"a": 0.084, "b": 0.079, "c": 0.08}, "O": {"a": 0.102, "b": 0.104, "c": 0.107}}}, "ground_state": {"method": "r²SCAN+U", "program": "dft", "energy_above_hull_meV_per_atom": 0, "magnetic_order": "antiferromagnetic"}, "notes_on_the_results": {"notes": ["The zone's boundary is listed only where a wave doubles the cell. The softest mode there has 63% of its kinetic energy on Bi, 13% on O, 13% on Mn and 11% on As. Bi moves furthest.", "The forces are those of its calculated antiferromagnetic order at 0 K.", "The remaining notes are on the crystal's structure and ground state.", "The ground state's band edges weren't searched for again with spin–orbit coupling, so its gap with that may be too wide."]}, "run_times": {"this_property": ["r²SCAN+U single point, 217 runs (spin-polarised): from 35 s (32 atoms, 48 k-points) to 5.1 min (64 atoms, 24 k-points) on 16 vCPUs (AMD EPYC), summing to 8.2 h.", "PBEsol+U single point, 2 runs (32 atoms, spin-polarised): 48 s (24 k-points) and 85 s (100 k-points) on 4 vCPUs (Intel Xeon).", "PBEsol+U relaxation (32 atoms, 24 k-points, spin-polarised, 7 steps): 42 s on 4 vCPUs (AMD EPYC).", "PBEsol+U single point with band energies, 3 runs (32 atoms, 100 k-points, spin-polarised): from 30 s (bands at 46 k-points) to 1.9 min (bands at 60 k-points) on 16 vCPUs, summing to 3.1 min.", "PBEsol+U single point with band energies (32 atoms, 100 k-points, bands at 15 k-points, spin-polarised): 4 s on one H100 GPU.", "PBEsol+U DFPT permittivity and Born charges with their ground state (32 atoms, 48 k-points, 144-point k-mesh for the field's response in a reduced basis, spin-polarised): 6.1 min on one H100 GPU.", "phonopy, phonon spectrum and thermal properties from given force constants (16 atoms): 8 s on 4 vCPUs (AMD EPYC).", "phonopy, phonon density of states from given force constants (16 atoms): 5 s on 4 vCPUs (AMD EPYC).", "phonopy, phonon dispersion from given force constants (16 atoms): 2 s on 4 vCPUs (AMD EPYC).", "Together these used 132 vCPU-hours and 6.2 min of an H100."]}}